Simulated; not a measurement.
{"formula": "Mo9O26", "space_group": "P2/c", "property": "band gap and magnetic moments under pressure", "method": {"name": "r²SCAN+U (U = 2.7 eV on Mo), from cells of slightly less and more volume with the shape and atoms relaxed, at 0 K", "program": "dft", "known_error": "In our tests of r²SCAN on nine mostly stiff crystals without moments, the gap's dE/d ln V was on average 1.0 eV from the measured one and its dE/dP 7 meV per GPa, though a soft crystal's error per GPa can be many times that, and those tests say nothing of a magnet's slopes."}, "notes": ["The remaining notes are on the crystal's structure and ground state.", "r²SCAN+U can choose the wrong magnetic order, or give one to a crystal that really has none."], "caution": "The crystal's structure or ground state is in some doubt; see the notes after the results.", "structure": {"cell": {"a": 14.616, "b": 4.058, "c": 16.973, "beta": 95.32}, "sites": [["Mo", "2e", 0, 0.0827, 0.25], ["Mo", "4g", 0.1108, 0.0818, 0.9555], ["Mo", "4g", 0.221, 0.0858, 0.6613], ["Mo", "4g", 0.3345, 0.0872, 0.3671], ["Mo", "4g", 0.4526, 0.0916, 0.5819], ["O", "2a", 0, 0, 0], ["O", "2e", 0, 0.5007, 0.25], ["O", "4g", 0.0598, -0.0028, 0.3539], ["O", "4g", 0.1149, 0.011, 0.7059], ["O", "4g", 0.1146, 0.5007, 0.9578], ["O", "4g", 0.1728, 0.0096, 0.561], ["O", "4g", 0.2282, 0.4945, 0.164], ["O", "4g", 0.234, 0.004, 0.4181], ["O", "4g", 0.2877, 0.0132, 0.2674], ["O", "4g", 0.3396, 0.4925, 0.8711], ["O", "4g", 0.347, 0.0106, 0.623], ["O", "4g", 0.4208, 0.0024, 0.4705], ["O", "4g", 0.4538, 0.4876, 0.0777], ["O", "4g", 0.4604, 0.0111, 0.8359]], "relaxed_in": "r²SCAN+U (U = 2.7 eV on Mo)", "starting_structure": "a calculated one from the Materials Project"}, "values": {"gap_slope_with_pressure_meV_per_GPa": -30.0, "gap_slope_with_log_volume_eV": 2.6, "least_direct_gap_slope_with_log_volume_eV": 2.22, "log_moment_slope_with_log_volume": null, "hydrostatic_bulk_modulus_GPa": 86.5}, "ground_state": {"method": "r²SCAN+U", "program": "dft", "energy_above_hull_meV_per_atom": 0, "band_gap_eV": 0.32, "magnetic_order": "ferrimagnetic", "kind_of_order_is_decided_in_this_method": false}, "notes_on_the_results": {"notes": ["With 1% less and more volume (steps of 0.01 in ln V), and the shape and atoms relaxed, in the same magnetic order, the pressure changes by +0.92 and −0.81 GPa, which is a bulk modulus of 86.5 GPa. Each 1% of volume changes a by 0.09%, b by 0.71% and c by 0.21%, and the angles too.", "The r²SCAN+U gap changes by −26 meV when squeezed and by +26 meV when stretched, so dE/d ln V is 2.60 eV and dE/dP is −30.0 meV per GPa.", "The least direct gap changes by −22 meV when squeezed and by +22 meV when stretched, so its dE/d ln V is 2.22 eV and its dE/dP is −25.7 meV per GPa.", "The moments are too weak for a slope, at 0.039 μB per atom. From the squeezed cell to the stretched one, the integral of the spin density's size is 0.038, 0.039 and 0.040 μB per atom.", "The remaining notes are on the crystal's structure and ground state.", "The magnetic order is undecided, since the lowest states are too close to rank with confidence.", "Where a spin is spread over several atoms, as here, the gap in r²SCAN+U was mostly from a tenth to nearly all of HSE06's in our tests."]}, "run_times": {"this_property": ["r²SCAN+U relaxation in a fixed cell, 9 runs (70 atoms, 48 k-points, spin-polarised): from 2.2 min (3 steps) to 5.5 min (7 steps) on 16 vCPUs (AMD EPYC), summing to 34 min.", "r²SCAN+U single point with band energies, 3 runs (70 atoms, 48 k-points, bands at 35 k-points, spin-polarised): 1.9 to 2.5 min each on 16 vCPUs (AMD EPYC), summing to 6.5 min.", "Together these used 11 vCPU-hours."]}}